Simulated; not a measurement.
{"formula": "CePdSn", "space_group": "Pnma", "property": "magnetic moments under pressure", "method": {"name": "r²SCAN, from cells of slightly less and more volume with the shape and atoms relaxed, at 0 K", "program": "dft", "known_error": "In our tests of r²SCAN on three strongly magnetic metals, the net moment's fall with pressure was within 12% of the measured one in two of them, but three times too small in YFe₂, and in 29 crystals whose d ln m/d ln V was 1 or more, another meta-GGA found no magnetic order in half, and typically differed by a factor of two in the rest."}, "notes": ["The values leave out spin–orbit coupling.", "The remaining notes are on the crystal's structure and ground state.", "r²SCAN leaves the 4f electron of trivalent Ce at the Fermi level, which can make an insulator a metal. A partly filled 4f shell has several states in r²SCAN, and a calculation can end in one that is up to 0.1 eV per atom above the lowest.", "r²SCAN can give a metal moments that are too large, or that the real one lacks, and can choose the wrong order."], "values": {"log_moment_slope_with_log_volume": 0.66, "hydrostatic_bulk_modulus_GPa": 81.1}, "structure": {"cell": {"a": 7.559, "b": 4.736, "c": 7.964}, "sites": [["Ce", "4c", -0.0135, 0.25, 0.204], ["Pd", "4c", 0.2037, 0.25, 0.5831], ["Sn", "4c", 0.3129, 0.25, 0.9123]], "relaxed_in": "r²SCAN", "starting_structure": "a measured one from the Crystallography Open Database"}, "ground_state": {"method": "r²SCAN", "program": "dft", "energy_above_hull_meV_per_atom": 0, "magnetic_order": "antiferromagnetic"}, "notes_on_the_results": {"notes": ["With 2% less and more volume (steps of 0.02 in ln V), and the shape and atoms relaxed, in the same magnetic order, the pressure changes by +1.70 and −1.54 GPa, which is a bulk modulus of 81.1 GPa. Each 1% of volume changes a by 0.46%, b by 0.28% and c by 0.26%.", "The integral of the spin density's size, which is 0.37 μB per atom, changes by −1.39% when squeezed and by +1.26% when stretched, so d ln m/d ln V is 0.66."]}, "run_times": {"this_property": ["r²SCAN relaxation in a fixed cell, 7 runs (24 atoms, 160 k-points, spin-polarised): from 7.0 min (2 steps) to 12 min (4 steps) on 16 vCPUs (AMD EPYC), summing to 68 min."]}}